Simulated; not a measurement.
{"formula": "Nb2Mo3", "space_group": "P4/mmm", "property": "orbital make-up of the electronic states", "method": {"name": "r²SCAN, with Löwdin's projections of the states", "program": "our DFT code", "known_error": "In our tests on 61 crystals, our DFT code and VASP agreed within 0.05 eV on a centre and 1 point on a share nine times in ten, but another choice of orbitals often changes a share by 10 to 60% of itself, and typically moves a centre by 0.1 eV, or by 0.3 for an early metal's d and 0.7 for a metal's p."}, "notes": ["Our DFT code projects the states on free atoms' orbitals, made orthogonal by Löwdin's method, and our own script averages over energy, so counts and shares are approximate.", "A shell's centre is the mean energy of the middle 80% of its filled states, over all its element's atoms, and its marks are the means around their 10% and 90% points. Its count includes its share of the bonds, so a formally empty shell has one too.", "Energies are from the Fermi level, and states are counted down to −17 eV. A shell may have gaps between its marks, so its centre is a mean and needn't be a level. Weight in a distant band can pull a mark far out, and the centre too.", "Densities of states are of both spins, and are converged to about 5%, except beside narrow peaks and in dips. Those at the Fermi level are averaged over about 0.1 eV, so beside a steep edge they take in its tail.", "The rest of the states lies in shells that aren't named, such as most elements' outer s, or in no orbital, as between the atoms. Most metals' empty p shells aren't projected on, so their neighbours' counts and shares take in part of that weight."], "structure": {"cell": {"a": 3.205, "c": 16.041}, "sites": [["Nb", "2g", 0, 0, 0.1985], ["Nb", "2g", 0, 0, 0.3993], ["Mo", "1a", 0, 0, 0], ["Mo", "1d", 0.5, 0.5, 0.5], ["Mo", "2h", 0.5, 0.5, 0.0964], ["Mo", "2h", 0.5, 0.5, 0.2981]], "relaxed_in": "r²SCAN", "starting_structure": "a calculated one from the Alexandria database"}, "values": {"filled_shells": {"Nb 4d": {"electrons_per_atom": 4.1, "centre_eV": -2.19, "lower_mark_eV": -3.9, "upper_mark_eV": -0.6}, "Mo 4d": {"electrons_per_atom": 5.2, "centre_eV": -2.27, "lower_mark_eV": -4.0, "upper_mark_eV": -0.7}}, "states_at_the_fermi_level_per_eV_per_atom": 0.58, "mean_states_per_eV_per_atom_in_ranges_from_the_fermi_level": {"−1.5 to 0 eV": 1.15, "−0.3 to 0 eV": 0.6, "0 to 0.3 eV": 0.49, "0 to 1.5 eV": 0.57}, "shares_at_the_fermi_level_percent": {"Mo 4d": 54, "Nb 4d": 28, "the rest": 18}, "states_at_the_fermi_level_per_eV_per_atom_of_its_element": {"Nb 4d": 0.4, "Mo 4d": 0.52}}, "ground_state": {"method": "r²SCAN", "program": "our DFT code", "energy_above_hull_meV_per_atom": 14, "magnetic_order": "none"}, "notes_on_the_results": {"notes": ["Within 1.5 eV of the Fermi level the density of states, per eV and atom and averaged over about 0.1 eV, is highest (1.73) at −0.95 eV. Within 1.5 eV of the Fermi level it is lowest (0.41) at +0.90 eV.", "The remaining notes are on the crystal's structure and ground state.", "The crystal lies 14 meV per atom above another structure of this formula, one built by analogy with a form of Ta₂Mo₃, in space group I4/mmm."]}, "run_times": {"this_property": ["Our DFT code, r²SCAN single point with density of states (10 atoms, 363 k-points, 1,600-point k-mesh for the density of states): 16 s on 16 vCPUs (AMD EPYC)."]}}